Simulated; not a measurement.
{"formula": "Ca3SiN3H", "space_group": "C2/c", "property": "Bader charges", "method": {"name": "r²SCAN, with Bader's analysis of the density", "program": "our DFT code", "known_error": "In our tests on over 100 crystals, our DFT code's and VASP's mean charges of an element differed by 0.01 e in the median, and by about 0.3 e at most, in perchlorates, where our DFT code's match a calculation with all the electrons."}, "notes": ["Sites are numbered by element in the order of the structure's list, and are given only where an element's atoms differ by 0.05 e or more.", "A Bader charge is not an oxidation state: in a salt it's usually smaller, and in an alloy it also counts how the atoms share the space.", "Our own script averages the atoms' charges, and gives any maximum of the density on a bond between two like atoms of a non-metal or metalloid to those atoms.", "The remaining notes are on the crystal's structure and ground state.", "The gap in r²SCAN is typically 20 to 30% too narrow, by our tests."], "structure": {"cell": {"a": 5.224, "b": 10.411, "c": 16.331, "beta": 91.37}, "sites": [["Ca", "8f", 0.2352, 0.0103, 0.313], ["Ca", "8f", 0.2349, 0.3142, 0.8694], ["Ca", "8f", 0.2403, 0.3934, 0.4749], ["Si", "8f", 0.2365, 0.3032, 0.3105], ["N", "4e", 0, 0.2297, 0.25], ["N", "4e", 0, 0.7926, 0.25], ["N", "8f", 0.1977, 0.4658, 0.3352], ["N", "8f", 0.2366, 0.2943, 0.6027], ["H", "8f", 0.2354, 0.1041, 0.9702]], "relaxed_in": "r²SCAN", "starting_structure": "a calculated one from the Open Quantum Materials Database"}, "values": {"mean_charges_e": {"Ca": 1.47, "Si": 3.13, "N": -2.25, "H": -0.79}, "charges_of_unlike_sites_e": {"N1": -2.33, "N2": -2.35, "N3": -2.2, "N4": -2.21}, "mean_basin_volumes_Å3": {"Ca": 13.1, "Si": 3.3, "N": 17.9, "H": 14.8}}, "ground_state": {"method": "r²SCAN", "program": "our DFT code", "energy_above_hull_meV_per_atom": 0, "magnetic_order": "none"}, "run_times": {"this_property": ["Our DFT code, r²SCAN single point with Bader charges (32 atoms, 96 k-points): 31 s on 16 vCPUs (Intel Xeon)."]}}